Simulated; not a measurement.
{"formula": "Sc3CrPd12", "space_group": "P4/mmm", "property": "relaxed structure and formation energy", "method": {"name": "r²SCAN", "program": "dft", "known_error": "On magnetic metals in our tests, it missed measured formation enthalpies by 0.08 eV per atom and volumes by 2% on average. Its competing phases and elements may have used any of our builds. Put on one zero, their energies agreed within 0.13 meV per atom in nine of ten, but about one magnetic run in fifty ended in another state."}, "notes": ["A learned potential took the relaxation's first steps, and DFT finished it. No distortion of lower symmetry was looked for, except any that an order of spins or orbitals brings, so the crystal may be unstable against one.", "The hull is built from a list of measured and predicted phases of these elements, in the same method. Most of those were relaxed by a learned potential and then loosely by DFT, which in a few left the potential's cell as it was.", "In our tests the cohesive energies of 22 transition metals missed by 0.4 eV per atom on average, and a compound carries its elements' errors in proportion.", "The states at the Fermi level are averaged over about 0.1 eV.", "A label such as Sc1 counts that element's sites, in the structure's order.", "Our list of phases has no other structure of this formula, so none was compared.", "r²SCAN puts the magnetic metals Cr, Fe and Co too low in energy beside many of their compounds, so one that has been made can seem unstable, most of all where that element is among its competing phases. In our tests, the formation energies of CoSb, Co₂P, Zr₂Co, HfCo₂, FeGe, FeSi and Cr₃Si lay about 0.1 to 0.2 eV per atom above measured ones, but those of Pt's alloys with Cr or Fe (CrPt₃, FePt, FePt₃ and Fe₃Pt) lay about as far below.", "r²SCAN can give a metal moments that are too large, or that the real one lacks, and can choose the wrong order."], "structure": {"cell": {"a": 3.954, "c": 15.838}, "sites": [["Sc", "1a", 0, 0, 0], ["Sc", "2g", 0, 0, 0.2515], ["Cr", "1b", 0, 0, 0.5], ["Pd", "1c", 0.5, 0.5, 0], ["Pd", "1d", 0.5, 0.5, 0.5], ["Pd", "2h", 0.5, 0.5, 0.2526], ["Pd", "4i", 0, 0.5, 0.1262], ["Pd", "4i", 0, 0.5, 0.3783]], "relaxed_in": "r²SCAN", "before_relaxation": {"source": "a calculated one from the Alexandria database", "space_group": "P4/mmm", "cell": {"a": 3.983, "c": 15.932}, "sites": [["Sc", "1a", 0, 0, 0], ["Sc", "2g", 0, 0, 0.2523], ["Cr", "1b", 0, 0, 0.5], ["Pd", "1c", 0.5, 0.5, 0], ["Pd", "1d", 0.5, 0.5, 0.5], ["Pd", "2h", 0.5, 0.5, 0.2534], ["Pd", "4i", 0, 0.5, 0.1267], ["Pd", "4i", 0, 0.5, 0.38]]}}, "values": {"formation_energy_eV_per_atom": -0.684, "energy_above_hull_meV_per_atom": 7, "cohesive_energy_eV_per_atom": 4.73, "band_gap_eV": 0.0, "states_at_fermi_level_per_eV_per_atom": 0.71, "unenhanced_sommerfeld_coefficient_mJ_per_K2_per_mol_of_atoms": 1.66, "density_g_per_cm3": 9.82, "volume_Å3_per_atom": 15.48, "magnetic_order": "antiferromagnetic", "kind_of_order_is_decided_in_this_method": true, "net_moment_μB_per_formula_unit": 0.0, "dimensions_of_bonding": 3, "is_polar": false, "nearest_neighbours_Å": {"Cr–Pd": 2.76, "Pd–Pd": 2.76, "Sc–Pd": 2.8}, "neighbours": {"Sc1 and Sc2": "12 Pd at 2.80 to 2.82 Å [cuboctahedron]", "Cr": "12 Pd (8 at 2.76 and 4 at 2.80 Å) [cuboctahedron]", "Pd1, Pd3 and Pd4": "4 Sc at 2.80 to 2.81 Å and 8 Pd at 2.80 to 2.81 Å [cuboctahedron]", "Pd2": "8 Pd at 2.76 Å and 4 Cr at 2.80 Å [cuboctahedron]", "Pd5": "2 Cr at 2.76 Å, 8 Pd (2 at 2.76, 4 at 2.80 and 2 at 2.81 Å) and 2 Sc at 2.82 Å [cuboctahedron]"}, "shortest_distances_of_other_pairs_Å": {"Sc–Cr": 3.94, "Sc–Sc": 3.95, "Cr–Cr": 3.95}, "lowest_mixture_of_other_formulas": [{"formula": "ScPd3", "space_group": "Pm-3m", "share_of_atoms": 0.75, "formation_energy_eV_per_atom": -0.867, "structure_is_from": "the Materials Project"}, {"formula": "CrPd3", "space_group": "Pm-3m", "share_of_atoms": 0.25, "formation_energy_eV_per_atom": -0.161, "structure_is_from": "the Materials Project"}], "energy_above_that_mixture_meV_per_atom": 7}, "notes_on_the_results": {"notes": ["The formation energy is relative to hcp Sc (ferromagnetic in r²SCAN, unlike the real metal; the moments lower that metal by about 40 meV per Sc atom), antiferromagnetic bcc Cr and fcc Pd (ferromagnetic in r²SCAN, unlike the real metal; the moments lower that metal by about 10 meV per Pd atom)."]}, "run_times": {"relaxation_and_ground_state": ["The learned potential PET-OMat, first guess at the structure, which DFT may not use (16 atoms): 7 s on 4 vCPUs (AMD EPYC).", "r²SCAN single point (16 atoms, 32 k-points, spin-polarised): 17 s on 4 vCPUs (AMD EPYC).", "r²SCAN single point, 10 runs (spin-polarised): from 7 s (16 atoms, 200 k-points, light settings) to 75 s (32 atoms, 324 k-points) on 16 vCPUs (AMD EPYC), summing to 4.0 min.", "r²SCAN relaxation, 2 runs (spin-polarised): 22 s (16 atoms, 196 k-points, 5 steps) and 74 s (32 atoms, 100 k-points, 4 steps) on 16 vCPUs (AMD EPYC).", "r²SCAN single point with band energies (32 atoms, 324 k-points, bands at 65 k-points, spin-polarised): 71 s on 16 vCPUs (AMD EPYC).", "Together these used 1.8 vCPU-hours."]}}